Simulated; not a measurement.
{"material": "amorphous SiO₂/largely crystalline HfO₂ with an oxide layer of 50% Nb and 50% Tm", "family": "dipole layers between amorphous silica and largely crystalline hafnia", "design": {"dopant": "Tm", "codopant": "Nb", "share": 50}, "added_cations_1e14_per_cm2": {"Nb": 3.63, "Tm": 3.63}, "method": "Learned potentials made this structure. NEP89 quenched the two films, and PET-MAD relaxed them, and then, with every mass set to 25 u, melted the middle of the stack at 5000 K, held it at 3200 K for 4.5 ps, cooled it to 1400 K in 9 ps and then to 100 K, and relaxed it. r²SCAN in our DFT code at 500 eV (PAW, Γ point, dipole correction) then relaxed it for up to 12 steps, towards 0.12 eV/Å. Atoms tagged 0 stayed where the potentials put them, and those tagged 2 moved as one body. The undoped stacks' and crystalline oxides' values were calculated beforehand in our DFT code, with the same PAW files. A threshold shift is the vacuum step of a blank, which is the same stack with a layer of HfO₂, less this stack's. The learned potential is poor for open 4f shells, so it melted Lu in place of Tm, and only the DFT relaxation tells the two apart. There Tm is trivalent, with its 4f electrons held in the core, so their levels are left out of the gap.", "check_against_measurements": "This method missed its check: for six elements, differences between mean shifts were 0.32 V off, where 0.25 was allowed and predicting no change gives 0.44. That supports a large change's direction, and not its size. The other quantities are unchecked. No measured shift was compared for Nb. No measured shift was compared for Tm.", "limits": "There is no silicon channel, gate metal or fixed charge, and the layer was put at the interface by hand. The potentials have no explicit long-range electrostatics. PET-MAD's energies favour large dipoles more than r²SCAN's do, so it probably exaggerates differences between layers. The slab's free faces can set its gap. The melt's height is fixed by an assumed volume for each oxide, which the added thickness mostly repeats.", "note": "This is one small glass. Its step scatters from glass to glass by 0.6 to 1.2 V, depending on the layer, so only the mean of many is a prediction. A state's shares are as our DFT code divides it among the atoms, and another division would give other shares.", "caution": "Some of these results are doubtful; see the notes after them.", "zero_of_the_shifts": "The blank only adds HfO₂ to HfO₂, which should shift nothing, yet its vacuum step lies 0.26 ± 0.05 V from that of the stack with no layer, for an unknown cause. So the zero of these shifts is unsure by about that much, and those from the blank were mostly more negative than the measured ones. This layer's mean shift is negative from the blank and positive from the stack with no layer, so the calculation doesn't show which way it moves a threshold.", "threshold_shift_of_all_cells_V": {"mean": -0.153, "standard_error": 0.073, "cells": 128, "mean_from_the_stack_with_no_layer": 0.112}, "r2SCAN": {"vacuum_step_hafnia_less_silica_eV": -1.382, "slab_gap_eV": 3.222, "highest_filled_state_shares": {"Si": 0.03, "O": 0.94, "Hf": 0.0, "Nb": 0.0, "Tm": 0.02}, "lowest_empty_state_shares": {"Si": 0.01, "O": 0.36, "Hf": 0.1, "Nb": 0.52, "Tm": 0.01}, "threshold_shift_V": -0.531, "largest_force_left_eV_per_angstrom": 0.092, "dopants": {"Nb": {"effective_coordination_number": 4.57, "oxygen_bond_angstrom": 1.919, "share_of_its_oxygens_on_Si": 0.25, "share_of_its_oxygens_on_Hf": 0.55}, "Tm": {"effective_coordination_number": 5.02, "oxygen_bond_angstrom": 2.218, "share_of_its_oxygens_on_Si": 0.43, "share_of_its_oxygens_on_Hf": 0.52}}, "Si_O_Si_bridges": 41, "oxygens_on_one_Si": 14, "O_O_bonds": 0}, "structure_from_the_learned_potentials": {"cell_angstrom": [10.5, 10.5, 30.0], "elements": "Si Si O O O O Si Si O Si Si Si O O Si O O O O O Si Si Si O Si Si O O Si Si O Si O O O O O Si Si O O O O O O O O O O O Si O Si O O O Si O O O Si O O O O O O O O Si Si O O O O O O O O Hf Hf O Hf Hf O O Hf O O Hf Hf O O O Hf O O O O O O O Hf O O Hf Hf Hf Hf O O Hf Hf O O O Hf Hf O O O O O O Hf O O Hf Hf O O O O Hf O O Hf O O O Hf O Hf O Nb Nb O O Tm O Nb O O Tm O O O Tm O O O O O O O Tm Nb O", "tags": "010100010111011111010101011000001110111100011011101101011010000110011010122222112222222112211212121211111112222112212221112122121212211111221111111111111111111111111111", "positions_angstrom": [[0.085, 1.847, 6.533], [1.496, 8.636, 9.621], [5.733, 1.923, 9.196], [1.666, 4.666, 10.531], [9.48, 2.924, 5.902], [9.494, 8.159, 6.473], [8.336, 3.964, 6.529], [8.546, 8.404, 14.237], [6.788, 7.422, 6.243], [2.583, 3.456, 11.156], [6.823, 2.344, 10.299], [1.528, 0.476, 11.265], [6.843, 3.628, 5.954], [3.001, 6.989, 11.754], [4.506, 7.344, 11.444], [9.422, 8.173, 15.602], [2.094, 0.148, 12.747], [7.31, 7.342, 14.156], [8.656, 5.58, 6.424], [5.498, 3.141, 14.335], [0.212, 9.227, 6.824], [0.091, 4.848, 10.862], [4.4, 2.756, 8.801], [0.068, 4.834, 12.495], [8.275, 7.118, 6.905], [8.641, 7.064, 10.017], [7.741, 9.8, 14.425], [4.267, 8.167, 5.462], [3.259, 9.254, 6.212], [3.869, 7.798, 8.58], [1.657, 8.867, 6.101], [5.261, 3.991, 6.215], [6.748, 3.978, 10.31], [7.68, 6.297, 11.043], [9.621, 6.036, 17.138], [4.216, 2.88, 5.59], [0.722, 8.18, 10.976], [6.686, 2.763, 13.279], [1.678, 0.975, 14.077], [3.825, 3.347, 10.147], [1.594, 2.156, 5.984], [10.28, 0.24, 6.337], [2.362, 7.375, 9.008], [4.776, 7.838, 9.901], [0.254, 6.033, 14.712], [8.092, 7.309, 8.525], [8.239, 1.745, 9.769], [3.044, 3.878, 12.624], [5.286, 5.884, 11.709], [3.715, 9.208, 7.782], [6.66, 5.133, 11.411], [8.744, 8.582, 10.592], [5.203, 6.975, 6.141], [5.118, 8.491, 12.371], [8.313, 3.641, 8.109], [7.074, 4.348, 12.824], [9.966, 9.044, 11.533], [0.012, 2.103, 8.135], [9.983, 6.134, 10.053], [4.516, 6.73, 7.581], [3.172, 1.799, 6.261], [5.078, 5.465, 5.515], [3.427, 1.845, 7.872], [9.613, 8.567, 13.04], [9.841, 3.567, 10.267], [3.462, 0.288, 5.705], [4.916, 3.97, 7.828], [2.239, 10.017, 10.151], [6.482, 1.951, 11.871], [9.313, 2.744, 9.003], [10.375, 6.873, 15.996], [0.502, 9.185, 8.443], [9.382, 0.222, 16.449], [4.355, 4.306, 22.725], [1.878, 2.551, 24.483], [4.687, 6.056, 24.537], [9.937, 2.548, 24.538], [1.878, 6.053, 24.484], [0.728, 2.301, 19.843], [10.451, 7.96, 20.45], [3.244, 9.552, 23.01], [7.127, 9.554, 24.482], [5.832, 7.802, 24.112], [0.581, 4.298, 24.113], [4.355, 0.804, 22.726], [1.827, 7.803, 22.524], [0.58, 7.799, 24.112], [4.331, 8.164, 18.831], [8.879, 0.663, 19.208], [0.583, 0.799, 24.113], [8.495, 9.552, 23.01], [2.655, 7.531, 14.458], [6.116, 2.283, 19.843], [9.607, 0.8, 22.725], [4.795, 1.021, 20.55], [7.077, 7.799, 22.525], [6.202, 9.824, 20.333], [1.878, 9.551, 24.483], [5.073, 8.085, 15.963], [7.129, 6.054, 24.484], [3.452, 2.33, 20.942], [6.988, 9.982, 17.55], [2.857, 6.021, 19.217], [4.077, 0.442, 18.673], [3.682, 9.571, 20.92], [2.634, 9.486, 19.164], [7.845, 9.195, 19.211], [3.244, 6.055, 23.01], [5.83, 0.802, 24.112], [4.686, 9.552, 24.537], [7.125, 2.551, 24.482], [5.33, 7.968, 20.604], [7.883, 2.358, 19.192], [9.938, 6.05, 24.535], [1.827, 4.302, 22.527], [3.008, 1.69, 14.624], [8.494, 2.549, 23.011], [8.494, 6.05, 23.01], [4.684, 2.555, 24.538], [1.049, 9.763, 20.449], [8.992, 2.581, 20.981], [10.421, 3.372, 16.52], [9.605, 4.298, 22.726], [6.882, 5.168, 16.871], [3.244, 2.554, 23.01], [7.077, 0.801, 22.526], [9.862, 6.07, 20.817], [5.829, 4.303, 24.114], [10.426, 3.86, 14.459], [7.074, 4.303, 22.527], [4.276, 5.398, 14.883], [1.827, 0.804, 22.525], [9.605, 7.801, 22.723], [10.377, 4.163, 20.515], [4.001, 6.247, 20.797], [6.97, 7.47, 19.639], [5.006, 9.791, 17.252], [0.456, 2.015, 13.893], [4.356, 7.804, 22.724], [9.937, 9.549, 24.537], [10.291, 0.777, 20.661], [9.008, 9.42, 20.976], [7.552, 0.873, 15.833], [1.461, 4.615, 19.252], [3.238, 7.437, 16.126], [0.384, 9.739, 16.714], [3.181, 5.965, 17.282], [1.77, 2.042, 10.986], [5.741, 9.052, 14.164], [10.417, 0.094, 11.349], [8.557, 4.457, 16.971], [3.37, 3.169, 16.855], [8.531, 4.464, 15.052], [2.12, 5.841, 13.188], [1.203, 10.321, 15.166], [7.776, 2.013, 14.191], [2.989, 9.196, 16.998], [1.486, 2.782, 17.862], [1.233, 0.314, 17.995], [1.71, 7.584, 19.414], [5.548, 0.292, 15.596], [9.723, 8.509, 18.657], [9.012, 4.074, 18.942], [1.879, 4.21, 14.84], [1.08, 7.769, 16.634], [6.411, 5.422, 14.794], [3.598, 3.505, 15.064], [7.715, 2.483, 17.151]]}, "structure_after_r2SCAN": {"cell_angstrom": [10.5, 10.5, 30.0], "elements": "Si Si O O O O Si Si O Si Si Si O O Si O O O O O Si Si Si O Si Si O O Si Si O Si O O O O O Si Si O O O O O O O O O O O Si O Si O O O Si O O O Si O O O O O O O O Si Si O O O O O O O O Hf Hf O Hf Hf O O Hf O O Hf Hf O O O Hf O O O O O O O Hf O O Hf Hf Hf Hf O O Hf Hf O O O Hf Hf O O O O O O Hf O O Hf Hf O O O O Hf O O Hf O O O Hf O Hf O Nb Nb O O Tm O Nb O O Tm O O O Tm O O O O O O O Tm Nb O", "tags": "010100010111011111010101011000001110111100011011101101011010000110011010122222112222222112211212121211111112222112212221112122121212211111221111111111111111111111111111", "positions_angstrom": [[0.085, 1.847, 6.533], [1.505, 8.654, 9.628], [5.733, 1.923, 9.196], [1.695, 4.697, 10.481], [9.48, 2.924, 5.902], [9.494, 8.159, 6.473], [8.336, 3.964, 6.529], [8.521, 8.71, 14.231], [6.788, 7.422, 6.243], [2.601, 3.507, 11.143], [6.82, 2.388, 10.286], [1.527, 0.529, 11.234], [6.843, 3.628, 5.954], [3.041, 7.117, 11.749], [4.55, 7.442, 11.425], [9.45, 8.457, 15.547], [1.989, 0.215, 12.76], [7.266, 7.671, 14.159], [8.656, 5.58, 6.424], [5.526, 3.229, 14.261], [0.212, 9.227, 6.824], [0.129, 4.904, 10.824], [4.4, 2.756, 8.801], [0.096, 4.939, 12.46], [8.275, 7.118, 6.905], [8.685, 7.114, 9.994], [7.734, 10.112, 14.448], [4.267, 8.167, 5.462], [3.259, 9.254, 6.212], [3.869, 7.798, 8.58], [1.657, 8.867, 6.101], [5.261, 3.991, 6.215], [6.726, 4.025, 10.266], [7.723, 6.351, 11.018], [9.634, 6.368, 17.06], [4.216, 2.88, 5.59], [0.705, 8.248, 10.993], [6.747, 2.915, 13.242], [1.605, 1.103, 14.066], [3.861, 3.368, 10.156], [1.594, 2.156, 5.984], [10.28, 0.24, 6.337], [2.362, 7.375, 9.008], [4.804, 7.896, 9.878], [0.387, 6.293, 14.688], [8.092, 7.309, 8.525], [8.242, 1.774, 9.794], [3.044, 3.943, 12.613], [5.319, 5.976, 11.688], [3.715, 9.208, 7.782], [6.673, 5.209, 11.334], [8.746, 8.642, 10.538], [5.203, 6.975, 6.141], [5.192, 8.572, 12.353], [8.313, 3.641, 8.109], [7.107, 4.473, 12.758], [9.947, 9.156, 11.471], [0.012, 2.103, 8.135], [10.029, 6.195, 10.018], [4.516, 6.73, 7.581], [3.172, 1.799, 6.261], [5.078, 5.465, 5.515], [3.427, 1.845, 7.872], [9.541, 8.813, 12.996], [9.859, 3.622, 10.235], [3.462, 0.288, 5.705], [4.916, 3.97, 7.828], [2.262, 10.032, 10.162], [6.515, 2.031, 11.884], [9.313, 2.744, 9.003], [10.424, 7.174, 15.921], [0.502, 9.185, 8.443], [9.358, 0.536, 16.5], [4.525, 4.82, 22.701], [2.048, 3.064, 24.459], [4.857, 6.57, 24.512], [10.107, 3.062, 24.513], [2.049, 6.567, 24.459], [0.778, 2.81, 19.734], [10.557, 8.459, 20.448], [3.414, 10.066, 22.986], [7.297, 10.068, 24.457], [6.002, 8.316, 24.087], [0.751, 4.812, 24.088], [4.525, 1.318, 22.702], [1.997, 8.317, 22.5], [0.75, 8.313, 24.087], [4.385, 8.623, 18.818], [8.926, 1.15, 19.186], [0.753, 1.313, 24.088], [8.665, 10.065, 22.985], [2.753, 7.839, 14.449], [6.185, 2.787, 19.828], [9.777, 1.314, 22.701], [4.871, 1.516, 20.505], [7.248, 8.313, 22.5], [6.3, 10.31, 20.329], [2.048, 10.065, 24.459], [5.018, 8.556, 15.945], [7.299, 6.568, 24.46], [3.572, 2.847, 20.92], [6.974, 10.421, 17.56], [2.96, 6.486, 19.179], [4.124, 0.902, 18.659], [3.79, 10.055, 20.906], [2.702, 9.964, 19.184], [7.906, 9.688, 19.2], [3.414, 6.569, 22.986], [6.0, 1.316, 24.088], [4.856, 10.066, 24.512], [7.295, 3.065, 24.457], [5.412, 8.451, 20.571], [7.939, 2.842, 19.163], [10.108, 6.563, 24.51], [1.997, 4.816, 22.502], [2.976, 1.797, 14.561], [8.664, 3.063, 22.987], [8.665, 6.564, 22.985], [4.854, 3.069, 24.514], [1.141, 10.256, 20.485], [9.097, 3.078, 20.936], [10.335, 3.686, 16.469], [9.775, 4.812, 22.702], [6.831, 5.51, 16.687], [3.415, 3.068, 22.985], [7.247, 1.315, 22.501], [9.924, 6.582, 20.791], [6.0, 4.817, 24.089], [10.422, 4.051, 14.377], [7.245, 4.817, 22.503], [4.221, 5.488, 14.593], [1.997, 1.318, 22.501], [9.776, 8.315, 22.698], [10.397, 4.681, 20.365], [4.07, 6.741, 20.782], [7.054, 7.957, 19.604], [5.008, 10.243, 17.203], [0.414, 2.178, 13.874], [4.526, 8.318, 22.699], [10.107, 10.063, 24.512], [10.374, 1.289, 20.591], [9.109, 9.91, 20.936], [7.573, 1.224, 15.835], [1.514, 5.124, 19.147], [3.172, 7.917, 16.16], [0.334, 10.059, 16.844], [3.337, 6.393, 17.24], [1.801, 2.088, 10.973], [5.709, 9.407, 14.089], [10.409, 0.192, 11.223], [8.522, 4.825, 16.831], [3.461, 3.4, 16.747], [8.549, 4.847, 14.932], [2.275, 6.0, 13.29], [1.128, 10.527, 15.216], [7.912, 2.314, 14.174], [2.952, 9.665, 17.037], [1.519, 3.217, 17.724], [1.216, 0.742, 18.017], [1.798, 8.04, 19.422], [5.58, 0.692, 15.558], [9.847, 9.033, 18.602], [9.004, 4.569, 18.873], [1.853, 4.294, 14.833], [1.103, 8.073, 16.627], [6.381, 5.697, 14.6], [3.624, 3.611, 14.927], [7.711, 2.87, 17.127]]}, "notes_on_the_results": {"known_limit": "Where our DFT code holds a lanthanide's 4f shell in the core, it uses pslibrary's PAW files with an added f projector. That projector was set by agreement with VASP, so a repeat in VASP isn't wholly independent. "}, "run_times": ["melt and quench of 2 cells with the learned potential PET-MAD, 64 runs (168 atoms): 2,195 to 6,364 s each on 4 vCPUs (AMD EPYC, Intel Xeon).", "r²SCAN relaxation in our DFT code, 128 runs (168 atoms): 156 to 834 s each on 16 vCPUs (AMD EPYC, Intel Xeon).", "HSE06 single point in our DFT code, 4 runs (168 atoms): 662 to 961 s each on 16 vCPUs (AMD EPYC)."]}